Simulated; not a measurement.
{"formula": "Ba3Pt2Au4", "space_group": "C2/m", "property": "plasma frequency and Fermi velocity", "method": {"name": "r²SCAN", "program": "The DFT code and BoltzTraP2 26.3.1", "known_error": "In our tests on 28 metals, its plasma frequencies missed the measured ones by 13% in the median and were mostly too high, most of all in the magnets Fe and FeSn, at 1.7 and 2.6 times the measured."}, "notes": ["BoltzTraP2 interpolated the bands from 1690 irreducible k-points. The sums over the Fermi surface are at 300 K, without spin–orbit coupling. The plasma frequency is Drude's, unscreened. All electrons are taken to have one mean free path λ, which isn't calculated. Correlations that make electrons heavier are left out."], "structure": {"cell": {"a": 11.842, "b": 4.726, "c": 9.188, "beta": 105.64}, "sites": [["Ba", "2a", 0, 0, 0], ["Ba", "4i", 0.3298, 0, 0.34], ["Pt", "4i", 0.3936, 0, 0.7205], ["Au", "4i", 0.0522, 0, 0.3822], ["Au", "4i", 0.279, 0, 0.938]], "relaxed_in": "r²SCAN", "starting_structure": "a calculated one from the Alexandria database"}, "values": {"plasma_frequency_eV": 3.74, "rms_fermi_velocity_1e5_m_per_s": 7.1, "resistivity_times_mean_free_path_1e-16_ohm_m2": 25.6, "lowest_plasma_frequency_eV": 2.39, "highest_plasma_frequency_eV": 4.36, "resistivity_times_mean_free_path_along_best_axis_1e-16_ohm_m2": 19.2, "resistivity_times_mean_free_path_along_worst_axis_1e-16_ohm_m2": 68.3}, "ground_state": {"method": "r²SCAN", "program": "dft", "energy_above_hull_meV_per_atom": 54, "magnetic_order": "none"}, "notes_on_the_results": {"notes": ["The plasma frequency is 4.36 eV at 12° from [10−1], 4.14 along b and 2.39 at 3° from [101], with a root mean square of 3.74. On their own k-mesh, these sums have 0.29 states per eV and atom at the Fermi level.", "The resistivity times λ is 19.2 × 10⁻¹⁶ Ω m² at 12° from [10−1], 19.9 along b and 68.3 at 3° from [101], with a harmonic mean of 25.6."]}, "run_times": {"this_property": ["r²SCAN single point with band energies, 8 runs (9 atoms, 200 k-points): from 11 s (bands at 86 k-points) to 38 s (bands at 642 k-points) on 16 vCPUs (AMD EPYC), summing to 3.5 min.", "BoltzTraP2, band interpolation and Boltzmann transport, 4 runs (9 atoms, 4 bands): from 3 s (86 irreducible k-points) to 11 s (1,690 irreducible k-points) on 4 vCPUs (Intel Xeon), summing to 23 s.", "Together these used 57 vCPU-minutes."]}}